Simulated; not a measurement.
{"formula": "FeAuZn6", "space_group": "P4/mmm", "property": "magnetic ground state among collinear orders", "method": {"name": "r²SCAN", "program": "dft", "known_error": "On metals of V to Ni other than oxides and halides in our tests, it told rightly whether a magnet has a net moment or is an antiferromagnet in 82 of 96, made strong magnets' net moments 14% too large on average, and gave moments to 13 of 22 that have no magnetic order. Its competing phases and elements may have used any of our builds. Put on one zero, their energies agreed within 0.13 meV per atom in nine of ten, but about one magnetic run in fifty ended in another state."}, "notes": ["The moments are spins alone, and a site's is that within a sphere whose radius is about 0.4 of its atom's shortest bond.", "A label such as Zn1 counts that element's sites, in the structure's order.", "The values with spin–orbit coupling rest on a further run, with no atom moved and the spins started along c. All the others leave it out.", "r²SCAN puts the magnetic metals Cr, Fe and Co too low in energy beside many of their compounds, so one that has been made can seem unstable, most of all where that element is among its competing phases.", "Plain r²SCAN's moments in the antiferromagnetic metals that we tested were about right where the measured ones are large, but 1 to 2 μB too high where those are about 2 μB or less. Plain r²SCAN also gives moments, small or large, to many metals that have no magnetic order."], "caution": "Some of these results are doubtful; see the notes after them.", "values": {"magnetic_order": "antiferromagnetic", "kind_of_order_is_decided_in_this_method": true, "net_moment_μB_per_formula_unit": 0.0, "site_moments_μB": {"Fe": [2.63, -2.63], "Zn1": [0.03, -0.03]}, "with_spin_orbit": {"sizes_of_spin_moments_μB": {"Fe": 2.65}}, "without_it_on_the_same_k_points": {"sizes_of_spin_moments_μB": {"Fe": 2.66}}, "list_of_orders": [{"order": "the ground state's order (spins opposed in none of the Fe–Fe pairs at 3.87 Å and all at 7.47 Å)", "energy_meV_per_magnetic_atom": -41}, {"order": "parallel spins", "energy_meV_per_magnetic_atom": 0}, {"order": "spins opposed in half of the Fe–Fe pairs at 3.87 Å and all at 7.47 Å", "energy_meV_per_magnetic_atom": 12.5}, {"order": "spins opposed in all of the Fe–Fe pairs at 3.87 Å and all at 7.47 Å", "energy_meV_per_magnetic_atom": 17.8}]}, "structure": {"cell": {"a": 3.874, "c": 7.466}, "sites": [["Fe", "1a", 0, 0, 0], ["Au", "1b", 0, 0, 0.5], ["Zn", "1c", 0.5, 0.5, 0], ["Zn", "1d", 0.5, 0.5, 0.5], ["Zn", "4i", 0, 0.5, 0.2385]], "relaxed_in": "r²SCAN", "starting_structure": "a guess, made by putting other elements into a known structure and scaling its cell"}, "ground_state": {"method": "r²SCAN", "program": "dft", "energy_above_hull_meV_per_atom": 46}, "notes_on_the_results": {"notes": ["By their coarse meshes of k-points, the list's energies can be several meV off.", "Spins are parallel out to 5.48 Å, and opposed in all of the Fe–Fe pairs at 7.47 Å and in none at 7.75 Å. The spins form alternating (001) layers, 7.5 Å apart.", "This is the lowest state found from seven collinear starts. The list's distances and energies, per Fe, are from rougher runs with fewer k-points, on the structure to which parallel spins first relaxed. With the full k-points, and relaxed only where that promised a gain, this state lies 49 meV per Fe below parallel spins. Relaxing this order promised next to no gain, so its structure is the one to which the parallel start relaxed. The list leaves out further states, from +17.8 up."]}}